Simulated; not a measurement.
{"formula": "TiS3", "space_group": "P2_1/m", "property": "point defect", "of": {"defect": "Br on S's site", "site": ["S", "2e", 0.7381, 0.25, 0.4498]}, "method": {"name": "HSE06 supercell at one k-point, with the atoms held where r²SCAN+rVV10 left them after a search in PBEsol, and corrected for its size", "program": "VASP 6.6.1, with our DFT code for the band gap and the permittivities, our DFT code for the step to the valence-band top, and pydefect 0.10.1 for the correction", "known_error": "Twenty donors' levels were 0.13 eV from measured ones on average, but the eight deeper than 0.1 eV were 0.3 off and the worst 1.2. Any check of this hybrid's levels against measurement, here or in the notes, used r²SCAN's step from the supercell's highest filled level to the valence-band top. None was repeated with the hybrid's own step, which is used here. That step is calculated in our DFT code, and is taken to be the same in VASP."}, "notes": ["Only the nearest neighbours are listed, so longer bonds may be left out."], "caution": "Some of these results are doubtful; see the notes after them.", "structure": {"cell": {"a": 4.996, "b": 3.403, "c": 8.818, "beta": 97.44}, "sites": [["Ti", "2e", 0.2155, 0.25, 0.3476], ["S", "2e", 0.0293, 0.25, 0.822], ["S", "2e", 0.6227, 0.25, 0.8254], ["S", "2e", 0.7381, 0.25, 0.4498]], "relaxed_in": "r²SCAN+rVV10", "starting_structure": "a measured one from the Crystallography Open Database"}, "values": {"host_band_gap_eV": 1.09, "stable_charges": [1, 0], "further_charges_may_be_stable": true, "transition_levels": [{"charges": "+1/0", "above_valence_band_eV": null, "below_conduction_band_eV": null}]}, "ground_state": {"method": "r²SCAN+rVV10", "program": "our DFT code", "energy_above_hull_meV_per_atom": 0, "magnetic_order": "none"}, "notes_on_the_results": {"notes": ["Charges from +1 to −1 were calculated, in a supercell of 48 atoms whose images lie 9.6 Å apart. There, at one mean-value k-point, away from Γ, VASP relaxed ten defect structures with PBEsol, and then, with r²SCAN+rVV10, the best at each charge that the defect held. A relaxation stops, often at its first step in the second functional, once it is predicted to gain under 4 meV more in the first or 8 meV in the second, and that gain is counted. One that runs out of steps may have up to 50 meV left. The size correction (after Kumagai and Oba) uses a static permittivity of 7 to 21 by axis, from our DFT code's perturbation theory with r²SCAN. That functional gives this crystal a direct gap of only 0.52 eV, so the permittivity is a rough one, from a coarse k-mesh that avoids the points of high symmetry. Of three sites it is on the one that is lowest at a charge of +1, by 0.67 and 0.72 eV in PBEsol. Its other charges were started only there, and on another site its levels may differ.", "VASP then ran HSE06 on two of the defect's structures and on the perfect cell, with the atoms held. Those are the states that were stable in r²SCAN or might become so, and the hybrid hasn't tested any other charge. The valence-band top is the perfect cell's highest level, moved by HSE06's own step from its k-point to the true top, and the gap of 1.1 eV is HSE06's by our DFT code. The step from the perfect cell's highest filled level to the valence-band top is 0.29 eV, by two HSE06 runs in our DFT code on r²SCAN+rVV10's structures: the perfect supercell at its one k-point, and the crystal's own cell on a k-mesh. Having only one k-point shifts that level, usually downwards through the exact exchange, and counting the step from it cancels that error.", "A carrier is widely spread in the hybrid. In so small a cell its exchange with itself and the size correction then make its level too deep, so that isn't settled.", "As the Fermi level rises through the gap, the defect's charge goes from +1 to 0. (+1/0) isn't settled, and came out 0.95 eV above the valence-band top and 0.13 eV below the conduction-band bottom. No negative state was found to be stable in the gap.", "At a charge of +1, it has 4 Ti at 2.61 to 2.74 Å and 3 S at 3.18 Å, where S had 4 Ti at 2.46 to 2.66 Å and 3 S at 3.15 Å. At a charge of 0, with one unpaired electron and 68% of the atoms' spin on three Ti, it has 4 Ti at 2.61 to 2.74 Å and 2 S at 3.18 Å, where S had 4 Ti at 2.46 to 2.66 Å and 2 S at 3.15 Å.", "At a charge of 0 a carrier has a wide orbital, which in so small a cell gains up to 0.15 eV too much by exchange with itself, so it may be bound that much less.", "At a charge of −1 each of the search's usual starting structures that settled in PBEsol left the extra electrons in its conduction band, which lies too low, or just below it, in an orbital that reaches far from the defect. In the perfect supercell, the best of nine other k-points puts the lowest empty level 0.56 eV higher than the usual one does. So four distorted starting structures were relaxed again at that k-point, whose total energies can't be set against the usual one's. None gave a settled structure with those electrons localised below the usual k-point's conduction band. A DX centre isn't ruled out.", "The remaining notes are on the crystal's structure and ground state.", "Learned potentials relaxed some other structures of this formula and put them higher, and DFT didn't calculate them, so one may still be lower.", "In r²SCAN+rVV10, a gap as narrow as this crystal's is often half the real one, or less."]}, "run_times": {"this_property": ["Our DFT code, r²SCAN single point, 2 runs (8 atoms): 4 s (72 k-points) and 7 s (288 k-points) on 4 vCPUs.", "Our DFT code, r²SCAN single point with band energies, 4 runs (8 atoms, 150 k-points): from 5 s (bands at 4 k-points) to 11 s (bands at 244 k-points) on 4 vCPUs, summing to 31 s.", "Our DFT code, HSE06 single point with band energies (8 atoms, 120 k-points, bands at 2 k-points): 48 s on 16 vCPUs (AMD EPYC).", "Our DFT code, r²SCAN DFPT permittivity and Born charges with their ground state (8 atoms, 70 k-points): 3.3 min on 4 vCPUs (Intel Xeon 6975P-C).", "Our DFT code, r²SCAN DFPT Γ-point phonons with their ground state (8 atoms, 70 k-points): 9.9 min on 4 vCPUs (Intel Xeon 6975P-C).", "pydefect, finite-size charge corrections, 10 runs: 2 to 3 s each on 4 vCPUs (AMD EPYC), summing to 21 s.", "Our DFT code, HSE06 single point of the perfect supercell for the step to the valence-band top (48 atoms, 1 k-point): 10 s on 16 vCPUs (Intel Xeon).", "Our DFT code, HSE06 single point with band edges for the step to the valence-band top (8 atoms, 120 k-points): 12 s on 16 vCPUs (Intel Xeon).", "Its runs, timed or not, include those on the perfect crystal, and the semilocal search for the defect's structures."]}}